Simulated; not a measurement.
{"formula": "KLiSe", "space_group": "P4/nmm", "property": "Bader charges", "method": {"name": "r²SCAN, with Bader's analysis of the density", "program": "our DFT code", "known_error": "In our tests on over 100 crystals, our DFT code's and VASP's mean charges of an element differed by 0.01 e in the median, and by about 0.3 e at most, in perchlorates, where our DFT code's match a calculation with all the electrons."}, "notes": ["A Bader charge is not an oxidation state: in a salt it's usually smaller, and in an alloy it also counts how the atoms share the space.", "Our own script averages the atoms' charges, and gives any maximum of the density on a bond between two like atoms of a non-metal or metalloid to those atoms.", "The remaining notes are on the crystal's structure and ground state.", "The gap in r²SCAN is typically 20 to 30% too narrow, by our tests."], "caution": "The crystal's structure or ground state is in some doubt; see the notes after the results.", "values": {"mean_charges_e": {"K": 0.78, "Li": 0.88, "Se": -1.65}, "mean_basin_volumes_Å3": {"K": 22.6, "Li": 3.8, "Se": 46.7}}, "structure": {"origin_choice": 2, "cell": {"a": 4.498, "c": 7.227}, "sites": [["K", "2c", 0.25, 0.25, 0.3387], ["Li", "2a", 0.75, 0.25, 0], ["Se", "2c", 0.25, 0.25, 0.8076]], "relaxed_in": "r²SCAN", "starting_structure": "a measured one from the Crystallography Open Database"}, "ground_state": {"method": "r²SCAN", "program": "our DFT code", "energy_above_hull_meV_per_atom": 0, "magnetic_order": "none"}, "notes_on_the_results": {"notes": ["The remaining notes are on the crystal's structure and ground state.", "Learned potentials relaxed some other structures of this formula and put them higher, and DFT didn't calculate them, so one may still be lower."]}, "run_times": {"this_property": ["Our DFT code, r²SCAN single point with Bader charges (6 atoms, 294 k-points): 6 s on 4 vCPUs (Intel Xeon)."]}}